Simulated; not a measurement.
{"formula": "Pu2N2Se", "space_group": "P-3m1", "property": "electric field gradients and quadrupole couplings", "method": {"name": "r²SCAN", "program": "dft", "known_error": "In our tests on 74 crystals, none a known magnet or with a U, 83 quadrupole couplings lay typically 10% from the measured ones, but small ones can be far off, and in four salts with nearly degenerate d orbitals Fe's Mössbauer splittings were mostly 1.6 to 3 times too large."}, "notes": ["The gradients are for atoms at rest. Vzz is the tensor's principal value of largest size. A coupling is the size of eQVzz/h, for the isotope's tabulated quadrupole moment Q (Stone, IAEA, INDC(NDS)-0833, 2021).", "Spin–orbit coupling is left out, which can move the gradients at and beside Pu. In our tests it moved some heavy elements' by next to nothing, and Bi's in Bi₂Se₃ by over half.", "The remaining notes are on the crystal's structure and ground state.", "A partly filled 5f shell has several states in r²SCAN, and a calculation can end in one that is up to 0.1 eV per atom above the lowest, with another gap and another ranking of the magnetic orders.", "r²SCAN puts the filled 5f levels of plutonium too high and the empty ones too low, so the real gap may be much wider than r²SCAN's. Spin–orbit coupling, which is left out, splits the 5f bands of plutonium, and may change the band gap markedly.", "r²SCAN can choose the wrong magnetic order, or give one to a crystal that really has none."], "caution": "The crystal's structure or ground state is in some doubt; see the notes after the results.", "values": {"sites": {"Pu": {"Vzz_1e21_V_per_m2": null}, "N": {"Vzz_1e21_V_per_m2": -0.7, "asymmetry": 0.28, "Vzz_axis": "towards a neighbouring Pu", "isotope": "14N", "quadrupole_coupling_size_MHz": 0.347, "highest_NQR_line_MHz": 0.285}, "Se": {"Vzz_1e21_V_per_m2": 5.61, "asymmetry": 0.06}}}, "structure": {"cell": {"a": 3.862, "c": 6.897}, "sites": [["Pu", "2d", "1/3", "2/3", 0.2976], ["N", "2d", "1/3", "2/3", 0.6234], ["Se", "1a", 0, 0, 0]], "relaxed_in": "r²SCAN", "starting_structure": "a calculated one from the Alexandria database"}, "ground_state": {"method": "r²SCAN", "program": "dft", "energy_above_hull_meV_per_atom": null, "magnetic_order": "ferromagnetic", "kind_of_order_is_decided_in_this_method": false}, "notes_on_the_results": {"notes": ["In 10²¹ V/m², Vzz comes out as +7.17 (asymmetry 0.20) at Pu. That isn't given as a value, since the f shell may be partly filled, and this calculation can't be relied on for which of its orbitals are filled.", "By Löwdin's projections, N's p orbital along the axis of Vzz holds 1.32 electrons, and the two across it 1.30 each on average. These counts move charge from anions to cations, so they compare only between sites with like neighbours, and to about 0.03 electron. In our tests an imbalance of under 0.2 electron followed the gradient poorly.", "The gradients are those of the magnetic state, whose order, uneven filling of the orbitals or slight distortion can give a site a gradient or an asymmetry that the structure's symmetry forbids. Where it makes a site's atoms differ, the largest is given. Vzz runs from −0.70 to −0.54 at N and from +5.06 to +7.17 at Pu. An NQR line leaves out the hyperfine field of that order, which would split it.", "The remaining notes are on the crystal's structure and ground state.", "The ground state's moments on plutonium are the spins alone, without the orbital moments that spin–orbit coupling brings. The real moments on plutonium, and their order, may be quite different, or they may vanish.", "The magnetic order is undecided, since the states that were compared may fill their orbitals differently.", "An order of the f orbitals strains the crystal by up to 0.5% and shifts atoms by up to 0.03 Å, which is averaged out in the structure that is given.", "The f electrons can settle in several states here, and a plain start needn't reach the lowest. So after a first relaxation and search of the magnetic orders, the DFT code searched for it, on coarse settings and with no symmetry imposed. The r²SCAN structure and order were then found again, starting from that search's orbitals, which may have less symmetry than the structure that is given. A lower state may still exist, as in a larger cell. The crystal isn't compared with competing phases, since their orbitals weren't searched in that way. The ground state wasn't run with spin–orbit coupling, since such a run can't be started from chosen orbitals here."]}, "run_times": {"this_property": ["r²SCAN single point with electric field gradients (5 atoms, 480 k-points, spin-polarised): 5.2 min on 4 vCPUs (Intel Xeon).", "r²SCAN single point (5 atoms, 480 k-points, spin-polarised): 4.5 min on 4 vCPUs (Intel Xeon).", "Together these used 39 vCPU-minutes."]}}